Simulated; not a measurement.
{"formula": "Li2RhF6", "space_group": "P4_2/mnm", "property": "relaxed structure and formation energy", "method": {"name": "r²SCAN", "program": "dft", "known_error": "On oxides and halides in our tests, it missed measured formation enthalpies by 0.07 eV per atom and volumes by 1% on average. Its competing phases and elements may have used any of our builds. Put on one zero, their energies agreed within 0.13 meV per atom in nine of ten, but about one magnetic run in fifty ended in another state."}, "notes": ["The hull is built from a list of measured and predicted phases of these elements, in the same method. Most of those were relaxed by a learned potential and then loosely by DFT, which in a few left the potential's cell as it was.", "In our tests the cohesive energies of 22 transition metals missed by 0.4 eV per atom on average, and a compound carries its elements' errors in proportion.", "A label such as F1 counts that element's sites, in the structure's order.", "The formation energy is relative to bcc Li, fcc Rh and F₂ molecules.", "The calculation leaves out spin–orbit coupling, which is strong on Rh, and can change or remove the moments, and with them the order and any gap.", "r²SCAN can choose the wrong magnetic order, or give one to a crystal that really has none."], "caution": "Some of these results are doubtful; see the notes after them.", "values": {"formation_energy_eV_per_atom": -2.425, "energy_above_hull_meV_per_atom": 0, "cohesive_energy_eV_per_atom": 3.97, "band_gap_eV": 0.29, "gap_is_direct": true, "least_direct_gap_eV": 0.29, "density_g_per_cm3": 3.99, "volume_Å3_per_atom": 10.67, "magnetic_order": "ferromagnetic", "kind_of_order_is_decided_in_this_method": false, "net_moment_μB_per_formula_unit": 1.0, "dimensions_of_bonding": 3, "is_polar": false, "nearest_neighbours_Å": {"Rh–F": 1.9, "Li–F": 1.98}, "neighbours": {"Li": "6 F (2 at 1.98, 2 at 2.02 and 2 at 2.03 Å) [LiF₆ octahedron, angles 78 to 99°]", "Rh": "6 F (2 at 1.90 and 4 at 1.93 Å) [RhF₆ octahedron, angles 83 to 97°]", "F1": "1 Rh at 1.90 Å and 2 Li at 2.03 Å", "F2": "1 Rh at 1.93 Å and 2 Li at 1.98 and 2.02 Å"}, "shortest_distances_of_other_pairs_Å": {"Li–Li": 3.01, "Li–Rh": 3.02}, "lowest_mixture_of_other_formulas": [{"formula": "Li11Rh4F24", "space_group": "I4_1/a", "share_of_atoms": 0.619, "formation_energy_eV_per_atom": -2.59, "structure_is_by_analogy": true}, {"formula": "LiRhF6", "space_group": "R-3", "share_of_atoms": 0.381, "formation_energy_eV_per_atom": -2.014, "structure_is_from": "the Materials Project"}], "energy_above_that_mixture_meV_per_atom": -55}, "measured": ["Measured at an unlisted temperature: a = 4.639 Å and c = 9.056 Å (Fitz et al., Zeitschrift für anorganische und allgemeine Chemie 628, 133, 2002; COD 1531412). The relaxed volume is 1.4% smaller. In the measured cell, the relaxed fractional coordinates put every atom within 0.03 Å of its measured place.", "Measured: volume 10.83 Å³/atom (diffraction)."], "structure": {"cell": {"a": 4.609, "c": 9.041}, "sites": [["Li", "4e", 0, 0, 0.3335], ["Rh", "2a", 0, 0, 0], ["F", "4f", 0.2917, 0.2917, 0], ["F", "8j", 0.3042, 0.3042, 0.3401]], "relaxed_in": "r²SCAN", "before_relaxation": {"source": "a measured one from the Crystallography Open Database", "space_group": "P4_2/mnm", "cell": {"a": 4.639, "c": 9.056}, "sites": [["Li", "4e", 0, 0, 0.336], ["Rh", "2a", 0, 0, 0], ["F", "4f", 0.289, 0.289, 0], ["F", "8j", 0.3062, 0.3062, 0.3425]]}}, "notes_on_the_results": {"notes": ["A learned potential took the relaxation's first steps, and DFT finished it. Its relaxation looked for no distortion of lower symmetry, except any that an order of spins or orbitals brings. A separate calculation of its harmonic phonons, in the same method, gave an imaginary mode. That may mean that the crystal would distort at 0 K, but in a metal or a magnet it can also be only an error of that calculation. These values are for the structure as given.", "Another state ties with parallel spins, which are shown by convention.", "The lowest orders that were compared lie within 1 meV per magnetic atom of each other, so in this method the crystal would order only below about 10 K, if at all, unless other pairs of spins couple more strongly.", "Through its 6 F, Li shares edges with 1 Li and 1 Rh, and corners with 4 Li (Li–F–Li 127°) and 4 Rh. Through its 6 F, Rh shares edges with 2 Li, and corners with 8 Li.", "Learned potentials relaxed some other structures of this formula and put them higher, and DFT didn't calculate them. The nearest is in space group P-3m1, and is estimated to lie about 135 meV per atom higher.", "The relaxed crystal is itself among the listed phases, one from the Materials Project, and the Materials Project or the COD lists a sample in its space group.", "The magnetic order is undecided, since the lowest states are too close to rank with confidence.", "The gap depends on the order: in r²SCAN and on the same k-points, another state, with opposed spins and no net moment, has a gap that is 0.16 eV wider.", "The band gap is direct, at Γ. Both edges of the gap belong to the minority spin. The valence bands are as high at Z, to within 0.01 eV.", "Without a U, the gap in r²SCAN of a compound with moments on an open d shell can be several times too narrow."]}, "run_times": {"relaxation_and_ground_state": ["r²SCAN single point, 6 runs (18 atoms): from 6 s (100 k-points, light settings) to 15 s (192 k-points, spin-polarised) on 4 vCPUs (AMD EPYC), summing to 63 s.", "r²SCAN single point, 5 runs (spin-polarised): from 9 s (18 atoms, 256 k-points) to 20 s (36 atoms, 96 k-points) on 16 vCPUs (AMD EPYC), summing to 69 s.", "r²SCAN relaxation (18 atoms, 100 k-points, spin-polarised, 6 steps): 9 s on 16 vCPUs (AMD EPYC).", "r²SCAN single point with band energies, 2 runs (18 atoms, 192 k-points, spin-polarised): 8 s (bands at 6 k-points) and 14 s (bands at 73 k-points) on 16 vCPUs (AMD EPYC).", "Together these used 31 vCPU-minutes."]}}